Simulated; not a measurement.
{"what": "The passage of one Ar atom from the gas through monolayer 1H-WS₂ with a vacancy of one W and three of its S neighbours (cut from the upper face).", "series": ["Gases through monolayer 1H-WS₂ with a vacancy of one W and three of its S neighbours (cut from the upper face) (the gas changes)", "Ar through openings in monolayer 1H-WS₂ (the opening changes)"], "method": "Plane-wave PAW DFT in VASP 6.6.1, with Gaussian smearing of 0.01 eV, and a correction of the energy for the cell's dipole. Structures, and every value that names no other method, are from r²SCAN+rVV10 on Γ alone, at its own lattice constant. Structures, paths and vibrations are on quicker settings (450 eV, coarser grids and softer datasets), and the values under energies are single points at 500 eV. At each minimum and top the next lower total moment was tried too. So was the next higher, if the free guest and the empty sheet have that much, if moments were opposed, or if the gap for turning a spin was under 1.2 eV. Where a low-lying state had two or more unpaired electrons on separate atoms, one start with those opposed was tried as well. The values of HSE06+D3(BJ), rev-vdW-DF2, RPBE+D3(0) are single points at those structures, from r²SCAN+rVV10's lowest spin state and any of another total within 0.4 eV, and not their own minima or saddles. D3 is added by the library dftd3, with no three-body term. Each value under energies includes the change that r²SCAN+rVV10 gave on a shifted 2×2 k-mesh. The periodic cell is neutral, with one guest, and the sheet free-standing, with no substrate or field. Spin is collinear, with no spin–orbit coupling. Energies are static, with no zero-point or thermal terms, except where they say so.", "search": "The learned potential PET-MAD-S 1.6 proposed the structures. It relaxed the gas from 36 random places and turns within the sheet, each at a fixed height and within 2.0 Å of the defect's middle, and from ten above it. From 6 of the lowest of those in which the gas and the sheet stayed whole, it pulled the gas out to both sides, which gave 4 whole ways through. r²SCAN+rVV10 followed the lowest from end to end, by our own optimiser: each image was relaxed across the path, with a spring to its proposed place, and the saddles of any highest humps were then converged with no spring. A saddle's order was tested only in the gas's own vibrations. Minima were relaxed in r²SCAN+rVV10 with every atom free and the cell fixed. No way was tried on which the gas comes out in pieces or changes atoms with the sheet, and reactions weren't searched for, so a lower route or minimum may exist.", "lab_check": "This kind missed four of its five marks against measurements, in r²SCAN+rVV10, one of them only for want of two rates. The barriers out of bilayer silica's cage for Ar, Kr and Xe are 1% under, 11% over and 22% over those that we infer from release temperatures on Ru (Zhong et al., Adv. Funct. Mater. 29, 1806583), so their rise from Ar to Xe is 57% too steep. Ten wells on graphene are 19% deeper in all than values scaled from graphite's, and neon's twice as deep. Three wells' heights are within 4%. Of twelve measured limits on rates through perfect sheets, ten are met, and for two we have no rate. We found no measured barrier for a known vacancy, boundary or hole, so those are unchecked.", "known_errors": "The search can miss a lower path or minimum. Eight random cases were searched again, harder and from another seed: seven gave the same within 2 meV, and one a top 16% higher. In cells 1.8 times as large, three cases on graphene and h-BN had tops and wells within 7%. The other functionals are at the main one's lattice constant, so part of their spread is strain. In graphene and h-BN, RPBE gains about 0.8 eV for each Å by which the sheet's bonds lengthen in all, which can be most of a low barrier, and rev-vdW-DF2 a third of that. On the chalcogenides that turns the relaxations' noise into up to 0.01 eV, or all of helium's well. ", "definitions": "Energies count from the free, relaxed gas and the empty sheet, unless they say otherwise. The path runs from above the sheet to below it. A height is that of the gas's centre of mass over the sheet's middle plane, as that lies about the opening. A well is a minimum in which the gas is whole, and none of its atoms lies within 1.2 times their covalent radii's sum of one of the sheet's. A minimum that fails that test counts as bonded, but for a noble gas's. The energy that is simply called the well's is that of the lowest before the path's first hump, or where the faces are alike, of any deeper one after its last, whose mirror image would come first. One within the opening is any between the first and last humps, and can lie outside the sheet. The contacts are the shortest, and the tightest for the atoms' covalent radii, and needn't be whole shells. An element's widening is the mean move, away from the gas and within the sheet's plane, of its atom that is nearest to the gas and any up to 0.3 Å further.", "empty_sheet": {"cell": "W26S51", "lattice_constant_A": 3.175, "faces_are_alike": false, "widest_straight_channel_radius_to_the_nuclei_A": 1.71, "cell_moment_muB": 0, "gap_between_the_cells_levels_at_Γ_eV": {"r²SCAN+rVV10": 0.99, "HSE06+D3(BJ)": 1.38}, "about": "It was relaxed from the lowest form that an earlier search, in our DFT code, had found from starts near the plain cut. One whose atoms have hopped to other sites could be lower.", "largest_move_as_the_opening_relaxed_A": 2.45, "rebuilt": "The form that is used here has moved one S from a height of -1.6 to 0.8 Å."}, "free_gas": {"moment_muB": 0}, "outcome": "At the path's start one of the sheet's atoms has gone over to its other face, so the well there is of another form of the opening, and isn't given. The path's images include that atom's move, which the gas needn't cause.", "energies": {"top_over_the_free_gas_eV": {"r²SCAN+rVV10": 4.02, "HSE06+D3(BJ)": 4.08, "rev-vdW-DF2": 3.89, "RPBE+D3(0)": 4.17}, "well_within_the_opening_over_the_free_gas_eV": {"r²SCAN+rVV10": -0.147, "HSE06+D3(BJ)": -0.183, "rev-vdW-DF2": -0.136, "RPBE+D3(0)": -0.144}, "top_over_the_well_within_the_opening_eV": {"r²SCAN+rVV10": 4.17, "HSE06+D3(BJ)": 4.27, "rev-vdW-DF2": 4.03, "RPBE+D3(0)": 4.32}}, "agreement": {"top_over_the_free_gas": "The 4 functionals span 0.28 eV (7% of r²SCAN+rVV10's value), and agree on the sign."}, "the_gas's_vibrations_per_cm": {"about": "Harmonic, with the sheet held still, and negative where imaginary. Those under about 100 are within the noise.", "at_the_top": [185, 248], "along_the_path": -46}, "what_zero_point_energy_would_add_to_the_top_eV": 0.027, "rates": {"about": "Passages a second through one opening, from the gas at 1 bar, by harmonic transition-state theory with no tunnelling: the prefactor times exp(−top/kT). The prefactor has the ideal gas's free energy, and its vibrations and zero-point energy, free and at the top, with the sheet held still and soft or imaginary modes taken as at least 50 cm⁻¹. It counts one saddle, however many alike there are, and assumes that the opening is empty, so it's rough, by a factor of ten or more. A method whose rate would exceed that at which the gas arrives at the channel is left out.", "at_25_C": {"the_gas's_entropy_J_per_mol_K": 155, "log10_of_arrivals_per_s": 8.3, "log10_of_the_prefactor_per_s": 5.7, "log10_of_the_rate_per_s": {"r²SCAN+rVV10": -62.2, "HSE06+D3(BJ)": -63.2, "rev-vdW-DF2": -60.0, "RPBE+D3(0)": -64.8}, "spread_in_decades": 4.7}, "at_400_C": {"the_gas's_entropy_J_per_mol_K": 172, "log10_of_arrivals_per_s": 8.2, "log10_of_the_prefactor_per_s": 5.9, "log10_of_the_rate_per_s": {"r²SCAN+rVV10": -24.2, "HSE06+D3(BJ)": -24.6, "rev-vdW-DF2": -23.2, "RPBE+D3(0)": -25.3}, "spread_in_decades": 2.1}}, "well_within_the_opening": {"height_A": 3.61, "from_the_axis_A": 1.77, "closest_contacts_A": ["Ar to W 4.23", "Ar to S 3.74", "Ar to W 4.33", "Ar to S 3.78", "Ar to S 3.86", "Ar to S 3.88"], "bader_charge_e": -0.01, "widening_A": {"W": 0.0, "S": 0.0}, "largest_move_of_a_sheet_atom_A": 0.01, "cell_moment_muB": 0, "gap_between_the_cells_levels_at_Γ_eV": {"r²SCAN+rVV10": 0.99, "HSE06+D3(BJ)": 1.38}}, "top_of_the_path": {"height_A": -0.39, "from_the_axis_A": 0.49, "closest_contacts_A": ["Ar to S 2.84", "Ar to S 2.84", "Ar to S 2.92", "Ar to W 2.95", "Ar to W 2.96", "Ar to W 3.35"], "bader_charge_e": -0.07, "widening_A": {"S": 0.61, "W": 0.1}, "largest_move_of_a_sheet_atom_A": 1.45, "cell_moment_muB": 0, "gap_between_the_cells_levels_at_Γ_eV": {"r²SCAN+rVV10": 0.71, "HSE06+D3(BJ)": 1.12}, "energy_of_deforming_the_sheet_alone_eV": 2.47}, "path": {"about": "In r²SCAN+rVV10 on the quicker settings and the coarser mesh, with the smearing's entropy. Here energies count from the first image, in which the gas is already near the sheet. The images include the saddles that were climbed. The others are only roughly relaxed, on springs, and can lie a few per cent over those. Of two humps that mirror each other only one was climbed.", "images_eV": [0.0, 0.01, 0.11, 0.31, -0.02, -0.02, -0.02, 0.09, 0.46, 1.08, 1.88, 2.7, 3.38, 3.88, 4.08, 3.97, 3.43, 2.47, 1.31, 0.45, 0.04, -0.06, -0.04], "saddles": [{"eV": 4.08}]}, "structures": {"about": "Cartesian positions in Å, from r²SCAN+rVV10, of the guest and then of 24 of the sheet's atoms about its way.", "cell": [[14.286, 8.248, 0.0], [-14.286, 8.248, 0.0], [0.0, 0.0, 17.0]], "empty": ["W 3.18 0.02 -0.01", "S 4.72 -0.87 1.55", "S 4.73 -0.93 -1.57", "S -2.98 1.72 1.44", "S -3.18 1.83 -1.69", "S 1.17 -0.68 0.84", "W -1.57 2.79 -0.19", "S 0.06 1.61 -1.23", "W 1.63 2.81 -0.10", "S 3.10 1.85 1.53", "S 3.18 1.78 -1.61", "S 1.56 4.57 1.51", "S 1.63 4.59 -1.63", "W -1.62 -2.81 -0.10", "S -0.05 -3.61 1.53", "S 0.05 -3.64 -1.61", "W 1.57 -2.76 -0.01", "S 3.11 -3.65 1.55", "S 3.17 -3.63 -1.57", "S -3.18 -3.64 1.51", "S -3.16 -3.71 -1.63", "S -4.69 -0.91 1.47", "W -3.20 -0.03 -0.19", "S -1.36 -0.86 -1.23"], "well_within_the_opening": ["Ar 0.06 1.77 3.69", "W 3.18 0.02 -0.01", "S 4.72 -0.87 1.55", "S 4.73 -0.92 -1.57", "S -2.98 1.72 1.44", "S -3.18 1.83 -1.69", "S 1.17 -0.68 0.84", "W -1.58 2.79 -0.19", "S 0.06 1.61 -1.23", "W 1.63 2.81 -0.10", "S 3.10 1.85 1.53", "S 3.18 1.78 -1.61", "S 1.57 4.57 1.51", "S 1.63 4.59 -1.64", "W -1.62 -2.81 -0.10", "S -0.05 -3.61 1.53", "S 0.04 -3.65 -1.61", "W 1.57 -2.76 -0.01", "S 3.11 -3.65 1.55", "S 3.17 -3.63 -1.58", "S -3.18 -3.64 1.51", "S -3.16 -3.71 -1.63", "S -4.69 -0.91 1.47", "W -3.20 -0.03 -0.19", "S -1.37 -0.86 -1.24"], "top_of_the_path": ["Ar 0.42 -0.24 -0.34", "W 3.29 -0.22 0.36", "S 4.96 -0.94 1.79", "S 4.71 -1.02 -1.37", "S -2.80 1.62 1.19", "S -3.16 1.82 -1.81", "S 1.90 -1.10 2.02", "W -1.48 2.94 -0.40", "S 0.01 2.10 -1.90", "W 1.47 2.94 -0.30", "S 2.88 1.88 1.50", "S 3.07 1.55 -1.46", "S 1.46 4.59 1.42", "S 1.64 4.74 -1.75", "W -1.82 -2.74 -0.30", "S -0.19 -3.43 1.50", "S 0.20 -3.43 -1.46", "W 1.84 -2.74 0.36", "S 3.29 -3.82 1.79", "S 3.24 -3.57 -1.37", "S -3.24 -3.56 1.41", "S -3.29 -3.79 -1.75", "S -4.68 -0.96 1.37", "W -3.29 -0.19 -0.40", "S -1.82 -1.06 -1.90"]}, "run_times": ["r²SCAN+rVV10 relaxations of the perfect sheet's unit in VASP, at eight lattice constants (3 atoms): 508 s on 32 vCPUs (AMD EPYC).", "r²SCAN+rVV10 relaxation in VASP, with any trials of other spin states, 8 runs (77 to 78 atoms): 556 to 2,111 s each on 32 vCPUs (AMD EPYC, Intel Xeon).", "a search for resting places and paths, by the learned potential PET-MAD-S 1.6 (78 atoms): 1,006 s on 8 vCPUs (Intel Xeon).", "r²SCAN+rVV10 relaxation of one image across its path, in VASP, 23 runs (78 atoms): 450 to 1,602 s each on 16 vCPUs (AMD EPYC, Intel Xeon).", "r²SCAN+rVV10 search for a saddle in VASP, with the guest's vibrations and any trials of other spin states there (78 atoms): 2,760 s on 32 vCPUs (AMD EPYC).", "single points in VASP, with any trials of other spin states, by r²SCAN+rVV10, rev-vdW-DF2, RPBE+D3(0), 4 runs (77 to 78 atoms): 4,323 to 8,530 s each on 16 vCPUs (AMD EPYC, Intel Xeon).", "single points in VASP, with any trials of other spin states, by r²SCAN+rVV10, HSE06+D3(BJ), 4 runs (77 to 78 atoms): 3,457 to 6,410 s each on 32 vCPUs (AMD EPYC, Intel Xeon).", "single points in VASP, with any trials of other spin states, by r²SCAN+rVV10 (77 atoms): 3,401 s on 16 vCPUs (Intel Xeon).", "single points in VASP, with any trials of other spin states, by r²SCAN+rVV10, rev-vdW-DF2, RPBE+D3(0) (1 atoms): 261 s on 8 vCPUs (AMD EPYC).", "single points in VASP, with any trials of other spin states, by r²SCAN+rVV10, HSE06+D3(BJ) (1 atoms): 161 s on 8 vCPUs (AMD EPYC).", "single points in VASP, with any trials of other spin states, by r²SCAN+rVV10 (1 atoms): 88 s on 8 vCPUs (AMD EPYC)."]}